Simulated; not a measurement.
{"step": "MoH2Cp2* + O* → MoH2(Cp)* + cyclo[CH(O)CHCHCHCH]*", "abbreviations": {"Cp": "cyclopentadienyl, C5H5"}, "face": "Mo(111)", "about": "Part of a network of reactions for the thermal atomic layer deposition of Mo on itself. The slab was cut from the crystal at rev-vdW-DF2's lattice (a = 3.149 Å), and is 9.7 Å thick, with its lowest 50% of atoms held. In rev-vdW-DF2 its surface energy is 8% above that of the lowest face that was tried, (110). In rev-vdW-DF2's tests of this slab with Cl, CO and an adatom, a finer k-mesh than the energies' moved an energy of adsorption by up to 0.03 eV (1.5%), a wider cell (where the site was the same) by 0.010 eV (0.6%), and more held layers by 0.06 eV (3.7%), where the percentages are of those energies' mean size.", "method": "Plane-wave PAW DFT in our DFT code. rev-vdW-DF2 made the structures and vibrations, from starts that learned potentials proposed, and r²SCAN+rVV10, optB88-vdW and RPBE are single points on those structures. optB88-vdW is close kin to rev-vdW-DF2, so their agreement shows little, and RPBE has no dispersion, so it binds large fragments too weakly. A star marks what is adsorbed. Each fragment is alone in its cell on a clean face, where a film that grows is crowded and rough. Energies are electronic, with no zero-point energy unless they say so. The slab is Mo108, with its lowest 54 atoms held, in a cell of 1.55 nm² by 27.5 Å, with a dipole correction. Its k-mesh is 2×2 shifted for structures and 2×2 shifted for energies, which are extrapolated from a Gaussian smearing of 0.2 eV. Each energy had a search for lower electronic states. rev-vdW-DF2's also tested for a magnet, and the other methods have spin only where it found one. Wavenumbers are with the slab held still, so by the reduced mass the stretch of a bond to one of its atoms is too low, by up to about half where that atom is much the lighter. Reactants and products are each at their lowest found, and apart, from runs that aren't among those timed here. For a metal complex that any cycle doses, a whole silane, H2, O2, O3 and N2O, that is only among the forms in which it lands from the gas. Atoms count as bonded within 1.22 times the sum of their covalent radii plus 0.1 Å, and hollows of different stacking aren't told apart.", "search": "The learned potential PET-MAD began 64 scans, and refined the lowest, which it also tried at 24 other places. Another learned potential climbed from 32 copies of the lowest tops. A second search began from a low pose of MoH2Cp2* that DFT had relaxed. DFT tried 5 of the lowest paths, and a lower one may exist. Moves between sites and conformers are taken to be faster than the step. One calculator jumped between all these structures, which is the likely cause of any warning on its trajectory's energy.", "known_errors": ["Against 15 barriers of small molecules on Ru, Rh, Ir and NiAl, derived from measurements (three are those of functionals that match molecular beams, one of them RPBE), the mean absolute error was 0.41 eV (46% of the mean size) in rev-vdW-DF2, 0.50 (55%) in r²SCAN+rVV10, 0.35 (39%) in optB88-vdW and 0.16 (18%) in RPBE. On average rev-vdW-DF2 put the 7 from the gas 0.56 eV (77%) too low, the 5 splittings on the surface 0.29 eV (31%) too low and the 3 recombinations 0.28 eV (22%) too high. In rev-vdW-DF2, 29 differences between them of over 0.2 eV (0.87 on average) were 58% off, and 86% had the right sign. So rev-vdW-DF2 missed our pass mark (0.2 eV and 25%, with differences under 50% off and 85% right in sign). RPBE met it. Trends between faces are barely tested. No measured case had a halogen, a precursor or a large ligand, or was on Mo or a silicide.", "In all 26 whole reactions that were checked against tabulated enthalpies (of metal halides, carbonyls and RuO₄), all four methods put the way from the gaseous precursor to the film too far uphill, by a mean 1.6 to 1.9 eV a molecule (47% to 57% of the mean size). Their spread doesn't show this error, and how it's shared among the steps is unknown.", "A random 162 steps were searched again on PET-MAD alone, about three times as hard and from another seed. In rev-vdW-DF2 its top was over 0.1 eV lower (about 14% of a typical barrier) in 24, and that much higher in 11. Only 10 of the lower ones were converged saddles that lead to the products, and those were at most 0.5 eV lower.", "As a test of the program alone, VASP made r²SCAN+rVV10 single points on the same structures for 1099 steps of smaller fragments without spin. Its barriers differed from our DFT code's by a mean 0.004 eV (0.6% of their mean size), and by at most 0.03."], "outcome": "The top is a saddle that was converged on DFT's forces, with a negative curvature along its mode. DFT relaxations from its two sides gave the structures before and after it. Those could stop at 0.05 eV/Å, so either may be a shelf and no true minimum. It's the highest point of a path of several stages, not all of which DFT followed.", "top_above_the_reactants_eV": {"rev-vdW-DF2": 2.25, "r²SCAN+rVV10": 2.41, "optB88-vdW": 2.13, "RPBE": 2.03, "range": "0.38 eV, 17% of their mean size (0.28 eV without RPBE)"}, "reaction_energy_eV": {"rev-vdW-DF2": 0.9, "r²SCAN+rVV10": 0.94, "optB88-vdW": 0.83, "RPBE": 0.24, "range": "0.70 eV, 96% of their mean size (0.11 eV without RPBE)", "signs": "agree"}, "rates": {"about": "By transition-state theory, at kT/h over the highest in free energy of the top and the two sides, with no tunnelling, diffusion or count of equivalent paths. Where two fragments meet, a constant is per site, and is to be multiplied by both coverages. The adsorbate's atoms vibrate harmonically on a rigid slab, with imaginary modes and those under 50 cm⁻¹ raised to that, which understates the entropy of what is loosely bound.", "°C": [200, 300, 400], "forward": {"rev-vdW-DF2_zero_point_change_to_the_top_eV": -0.02, "rev-vdW-DF2_prefactor_over_the_top_at_300_°C_per_s": "1.4e+13", "log10_rate_constant_per_s": {"rev-vdW-DF2": [-10.7, -6.5, -3.6], "r²SCAN+rVV10": [-12.4, -7.9, -4.7], "optB88-vdW": [-9.5, -5.5, -2.7], "RPBE": [-8.3, -4.6, -1.9], "range": [4.1, 3.3, 2.8], "range_without_RPBE": [2.9, 2.4, 2.0]}}, "backward": {"rev-vdW-DF2_zero_point_change_to_the_top_eV": -0.12, "rev-vdW-DF2_prefactor_over_the_top_at_300_°C_per_s": "2.1e+13", "log10_rate_constant_per_s": {"rev-vdW-DF2": [0.1, 2.5, 4.2], "r²SCAN+rVV10": [-1.1, 1.5, 3.3], "optB88-vdW": [0.6, 2.9, 4.5], "RPBE": [-4.6, -1.3, 0.9], "range": [5.2, 4.2, 3.6], "range_without_RPBE": [1.7, 1.4, 1.2]}}}, "in_rev-vdW-DF2": {"apart": {"MoH2Cp2*": "Mo to 7 Mo; C to 2 Mo (×2); C to 1 Mo (×7); H to 1 Mo; H to 2 Mo (×2)", "O*": "O to 4 Mo", "MoH2(Cp)*": "Mo to 7 Mo; H to 2 Mo (×2)", "cyclo[CH(O)CHCHCHCH]*": "O to 1 Mo; C to 1 Mo (×2); C to 2 Mo (×2)"}, "along_the_path": {"before": {"eV_against_the_top_on_the_structures_mesh": -1.39, "parting_Mo1–C6_Å": 2.64, "forming_C10–O24_Å": 2.77, "bonded": "Mo to 7 Mo; C to 1 Mo (×10); H to 2 Mo; H to 1 Mo; O to 2 Mo"}, "top": {"eV_against_the_top_on_the_structures_mesh": 0.0, "parting_Mo1–C6_Å": 3.04, "forming_C10–O24_Å": 1.82, "bonded": "Mo to 7 Mo; C to 2 Mo; H to 1 Mo (×2); C to 1 Mo (×8); H to 2 Mo; O to 2 Mo"}, "after": {"eV_against_the_top_on_the_structures_mesh": -0.45, "parting_Mo1–C6_Å": 3.18, "forming_C10–O24_Å": 1.43, "bonded": "Mo to 7 Mo; C to 2 Mo; H to 1 Mo (×2); C to 1 Mo (×8); H to 2 Mo; O to 2 Mo"}}, "at_the_top": {"bonds_to_the_slab_Å": {"Mo1–Mo(s)": [2.48, 2.54, 2.67, 2.76, 3.02, 3.07, 3.15], "C2–Mo(s)": [2.47, 2.48], "H3–Mo(s)": [2.13], "C4–Mo(s)": [2.28], "C6–Mo(s)": [2.28], "C8–Mo(s)": [2.62], "C12–Mo(s)": [2.3], "C14–Mo(s)": [2.36], "C16–Mo(s)": [2.43], "C18–Mo(s)": [2.44], "C20–Mo(s)": [2.38], "H22–Mo(s)": [1.88, 1.96], "H23–Mo(s)": [1.94], "O24–Mo(s)": [1.96, 2.02]}, "own_bonds_Å": {"C2–C4": 1.51, "C4–C6": 1.44, "C6–C8": 1.44, "C2–C10": 1.5, "C8–C10": 1.43, "Mo1–C12": 2.52, "C12–C14": 1.44, "C14–C16": 1.42, "C16–C18": 1.43, "C12–C20": 1.44, "C18–C20": 1.42, "Mo1–H22": 2.12, "Mo1–H23": 1.86}, "bader_charge_e": -2.52, "bader_charges_e": {"Mo1": 0.43, "C2": -0.29, "C4": -0.19, "C6": -0.17, "C8": -0.11, "C10": 0.16, "C12": -0.24, "C14": -0.12, "C16": -0.13, "C18": -0.12, "C20": -0.12, "O24": -1.0}, "work_function_eV": {"clean": 4.27, "with_it": 3.76}, "d_band_centre_of_the_bonded_atoms_when_clean_eV": -0.16, "largest_move_of_a_slab_atom_Å": 0.37, "wavenumbers_cm-1": "430i 61 88 103 113 120 132 150 159 184 196 244 249 276 290 301 372 381 429 523 541 561 564 567 696 718 720 738 747 766 780 786 798 810 847 865 870 894 943 971 980 997 1015 1022 1025 1040 1066 1075 1090 1126 1128 1189 1205 1259 1295 1318 1337 1343 1347 1348 1382 1388 2559 2888 2899 3033 3060 3069 3089 3116 3136 3140", "structure_Å": "Mo1 0.00 0.00 0.94; C2 4.66 1.26 1.54; H3 5.67 0.88 1.91; C4 3.62 0.17 1.66; H5 3.93 -0.89 1.70; C6 2.54 0.65 2.48; H7 1.86 0.01 3.05; C8 2.79 2.04 2.74; H9 2.14 2.68 3.34; C10 4.13 2.38 2.38; H11 4.78 2.97 3.03; C12 -1.70 0.95 2.54; H13 -0.81 0.47 2.98; C14 -1.91 2.37 2.44; H15 -1.15 3.14 2.55; C16 -3.29 2.58 2.22; H17 -3.79 3.55 2.15; C18 -3.95 1.31 2.20; H19 -5.02 1.14 2.11; C20 -2.98 0.30 2.41; H21 -3.16 -0.77 2.51; H22 0.57 2.04 1.05; H23 0.03 -1.63 1.83; O24 4.14 3.74 1.17; Mo(s) -0.06 0.11 -1.54; Mo(s) -2.30 -1.21 -0.69; Mo(s) 2.22 -1.23 -0.69; Mo(s) -0.08 2.72 -0.67; Mo(s) -0.06 -2.53 0.12; Mo(s) -2.35 1.33 0.36; Mo(s) 2.12 1.26 0.33; Mo(s) 4.46 2.65 -0.50; Mo(s) 6.61 1.26 0.03; Mo(s) 4.34 5.35 0.08"}}, "notes": ["Whatever has over nine atoms other than H is in a wider cell than the rest. Each energy is taken against its own cell's clean slab."], "notes_on_the_results": {"doubts": ["MoH2Cp2* has a ring that lies on the slab, and holds its Mo by only one carbon, so it's well on the way to splitting."]}, "run_times": ["a search for a fragment's poses with the learned potential PET-MAD (131 atoms): 1,818 s on 16 vCPUs (Intel Xeon).", "a search for a step's saddles with the learned potential PET-MAD, 2 runs (132 atoms): 6,144 to 6,915 s each on 16 vCPUs (AMD EPYC, Intel Xeon).", "rev-vdW-DF2 search for a saddle and its ends in our DFT code, with the learned potential PET-MAD choosing the steps, 3 runs (132 atoms): 5,165 to 9,457 s each on 16 vCPUs (AMD EPYC, Intel Xeon).", "rev-vdW-DF2 relaxation of a slab in our DFT code (108 atoms): 110 s on 16 vCPUs (AMD EPYC).", "rev-vdW-DF2 single point on a slab in our DFT code, with a search for lower electronic states, 3 runs (108 to 132 atoms): 54 to 1,439 s each on 16 vCPUs (AMD EPYC, Intel Xeon).", "r²SCAN+rVV10 single point on a slab in our DFT code, with a search for lower electronic states, 2 runs (108 to 132 atoms): 330 to 495 s each on 16 vCPUs (Intel Xeon).", "optB88-vdW single point on a slab in our DFT code, with a search for lower electronic states, 2 runs (108 to 132 atoms): 64 to 192 s each on 16 vCPUs (AMD EPYC, Intel Xeon).", "RPBE single point on a slab in our DFT code, with a search for lower electronic states, 2 runs (108 to 132 atoms): 60 to 70 s each on 16 vCPUs (AMD EPYC).", "searches for saddles and their ends with a learned potential, and not DFT (132 atoms): 40 s on one shared H100.", "rev-vdW-DF2 relaxation of a held top in our DFT code, with the learned potential PET-MAD choosing the steps (132 atoms): 314 s on 16 vCPUs (AMD EPYC).", "rev-vdW-DF2 force constants of an adsorbate by finite differences in our DFT code, 4 runs (132 atoms): 1,472 to 6,282 s each on 16 vCPUs (AMD EPYC, Intel Xeon)."]}